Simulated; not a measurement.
{"formula": "V6NiGa", "space_group": "Pm-3", "property": "plasma frequency and Fermi velocity", "method": {"name": "r²SCAN", "program": "The DFT code and BoltzTraP2 26.3.1", "known_error": "In our tests on 28 metals, its plasma frequencies missed the measured ones by 13% in the median and were mostly too high, most of all in the magnets Fe and FeSn, at 1.7 and 2.6 times the measured."}, "notes": ["BoltzTraP2 interpolated the bands from 121 irreducible k-points. The sums over the Fermi surface are at 300 K, without spin–orbit coupling. The plasma frequency is Drude's, unscreened. All electrons are taken to have one mean free path λ, which isn't calculated. Correlations that make electrons heavier are left out.", "These are the figures of the magnetic order that is given, and can change much with that order."], "caution": "The crystal's structure or ground state is in some doubt; see the notes after the results.", "structure": {"cell": {"a": 4.696}, "sites": [["V", "6f", 0.2428, 0, 0.5], ["Ni", "1a", 0, 0, 0], ["Ga", "1b", 0.5, 0.5, 0.5]], "relaxed_in": "r²SCAN", "starting_structure": "a calculated one from the Open Quantum Materials Database"}, "values": {"plasma_frequency_eV": 3.17, "rms_fermi_velocity_1e5_m_per_s": 2.17, "resistivity_times_mean_free_path_1e-16_ohm_m2": 12.0, "spin_polarisation_of_current_percent": -16}, "ground_state": {"method": "r²SCAN", "program": "dft", "energy_above_hull_meV_per_atom": 35, "magnetic_order": "ferromagnetic"}, "notes_on_the_results": {"notes": ["The mean plasma frequency is 2.05 eV for the majority spin and 2.41 eV for the minority spin, which add in squares. In these sums the two spins have 0.75 and 0.30 states per eV and atom, with root-mean-square velocities of 1.67 and 3.08 × 10⁵ m/s. With one relaxation time, the current's spin polarisation is 16%, in favour of the minority spin.", "The remaining notes are on the crystal's structure and ground state.", "DFT often gives a metal weak moments that the real one lacks, so this one's may not be real."]}, "run_times": {"this_property": ["r²SCAN single point with band energies (8 atoms, 864 k-points, bands at 48 k-points, spin-polarised): 22 s on 4 vCPUs (AMD EPYC).", "r²SCAN single point with band energies, 2 runs (8 atoms, 864 k-points, spin-polarised): 10 s (bands at 121 k-points) and 20 s (bands at 320 k-points) on 16 vCPUs (AMD EPYC).", "BoltzTraP2, band interpolation and Boltzmann transport, 2 runs (8 atoms, 16 bands): 5 s (48 irreducible k-points) and 6 s (121 irreducible k-points) on 4 vCPUs (AMD EPYC).", "Together these used 10 vCPU-minutes."]}}